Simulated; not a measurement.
{"conductor": "RuAl (CsCl type)", "boundary": "Σ3 (112)[1-10] symmetric tilt boundary", "disorientation_deg": 60.0, "guest": "Ni in place of Ru", "series": ["The resistance that guests add to the Σ3 (112)[1-10] symmetric tilt boundary of RuAl (CsCl type)", "The resistance that Ni adds to conductors' grain boundaries"], "method": "Landauer transmission at zero bias between two semi-infinite perfect crystals, from plane-wave PAW DFT in our DFT code, in r²SCAN, PBEsol and LAK (the meta-GGA of Lebeda, Aschebrock and Kümmel), all on one structure. The junction's potential comes from a slab of 78 atoms, with about 15 Å or more of each crystal, k-points that span 38 Å or more, a Gaussian smearing of 0.1 eV and no search for lower electronic states. Each crystal's potential comes from a bulk run of its own. The plane waves fade out smoothly around 480 eV in r²SCAN, 360 eV in PBEsol and 570 eV in LAK. The conductance per area, G, is averaged over the electrons' energies at 300 K, with the atoms at rest, and is summed over 795 inequivalent k-points in r²SCAN, which the program refined. With G₁ and G₂ the perfect crystals' ballistic conductances, the specific resistance is 1/G − (1/G₁ + 1/G₂)/2, a formula that takes the arriving electrons' directions to be randomised. 1 fΩ m² is 10⁻¹⁵ Ω m². Those sizes and methods are of the cell with 4.59 guests per nm². The clean boundary has the same cutoffs, in its own repeat.", "structure_found_by": "The clean boundary is flat, ordered and at 0 K. 1,492 trials on interatomic potentials, ranked by the learned potential PET-MAD, proposed its forms, at the crystal's own composition. r²SCAN relaxed the best in a periodic bicrystal, whose boundaries are about 14 Å apart, and this is the lowest that ended soundly, or the simplest that ties with it. It was then set between two perfect crystals at r²SCAN's lattice, which were held at the offset of that bicrystal's grains, and r²SCAN relaxed the 18 Å between them again, in a slab with about 7 Å or more of each. At 1.15 guests per nm², a learned potential proposed the guest's sites, r²SCAN relaxed 3 of them, and the lowest sound one was taken. Each denser cell starts from that site in a smaller repeat, with no new search, so it needn't be the lowest form at its coverage, and whether it would form wasn't calculated. Every cell was relaxed as a bicrystal with guests at one of its two boundaries, whose grains could part and slide, and then between perfect crystals as the clean one was. The guests are an ordered array, and not a random one. The dilute guest had no moment over 0.1 μB, so no cell has spin.", "tests": "On 15 ordered grain boundaries in 11 conductors, 25 Å of each crystal in the slab changed the resistance by at most 0.5%. Relaxing a region about 10 Å thicker around each of those boundaries changed its resistance by at most 2%. As a second code, SIESTA with TBtrans repeated 200 of our smaller ordered boundaries in PBEsol, on the same structures and by the same formula. Of those, 95 had a guest, and 183 were drawn at random. It gave no result on 2 more. Our DFT code's whole resistance differed from SIESTA's by a median 1.3%, and by at most 20%. In seven null tests, in which the guest was the host's own atom in a shaken supercell, the resistance came within 1.5% of the clean boundary's, and our margin for a real change is twice that. Without the refined run, what the guests add in the main method moved by a median 0.2% of the clean boundary's resistance, and by at most 3%, in 51 cells of 19 cases. A null test at copper's coherent twin was then 3.6% off, so without that run the margin is 7% at a boundary that reflects under a tenth.", "lab_check": "We found no usable measurement of what a known amount of an impurity adds to a boundary's resistance. On elemental metals' clean boundaries this method missed its lab check, as in earlier studies, since real polycrystals resisted up to several times as much.", "the_dilute_site": {"about": "In r²SCAN, PBEsol and RPBE, on r²SCAN's structures, scaled to each method's lattice, at a fixed length and at 0 K. A negative energy favours the boundary over the guest's lowest such site in the bulk. In 20 tests, twice the area moved such an energy by about 0.04 eV on average (3 to 6% of the mean size), and by 0.2 eV at most. The lab check above isn't of these energies.", "sort": "in place of Ru", "distance_from_the_boundary's_plane_A": 1.34, "segregation_energy_eV": {"r²SCAN": 0.0, "PBEsol": -0.02, "RPBE": -0.01}}, "by_coverage": [{"guests_per_nm2": 1.15, "guests'_spacing_along_their_rows_and_between_those_A": [9.9, 8.8], "doubts": ["Some of these results are doubtful; see the notes after them."], "results": {"r²SCAN": {"specific_resistance_fOhm_m2": 0.726, "conductance_per_fOhm_m2": 0.6846, "perfect_crystal's_ballistic_conductance_per_fOhm_m2": 1.36, "percent_of_channels_reflected": 49.7, "program's_estimate_of_the_k_sum's_error_in_the_conductance_percent": 0.9}, "PBEsol": {"specific_resistance_fOhm_m2": 0.695, "conductance_per_fOhm_m2": 0.7008, "perfect_crystal's_ballistic_conductance_per_fOhm_m2": 1.37, "percent_of_channels_reflected": 48.7, "program's_estimate_of_the_k_sum's_error_in_the_conductance_percent": 0.8}, "LAK": {"specific_resistance_fOhm_m2": 0.763, "conductance_per_fOhm_m2": 0.6684, "perfect_crystal's_ballistic_conductance_per_fOhm_m2": 1.36, "percent_of_channels_reflected": 51.0, "program's_estimate_of_the_k_sum's_error_in_the_conductance_percent": 0.8}}, "clean_boundary's_specific_resistance_fOhm_m2": {"r²SCAN": 0.655, "PBEsol": 0.622, "LAK": 0.697}, "added_resistance_fOhm_m2": {"r²SCAN": 0.071, "PBEsol": 0.073, "LAK": 0.066}, "added_as_percent_of_the_clean": {"r²SCAN": 11, "PBEsol": 12, "LAK": 9}, "agreement": "All 3 methods with a value have it raise the resistance, by 9% to 12%.", "in_r²SCAN": {"guest's_neighbours_within_1.25_times_its_shortest_bonds_A": {"Al": [2.53, 2.56, 2.57, 2.57, 2.61, 2.66, 2.66], "Ru": [2.59, 2.88, 2.89, 2.89, 2.93, 2.93]}, "widening_over_the_clean_boundary_A": -0.02, "grains'_slide_from_the_start_A": 0.04, "largest_change_in_a_distance_under_3.5_A_from_the_start_A": 0.02, "guest's_Bader_charge_e": -0.89}, "notes_on_the_results": {"doubts": ["In r²SCAN and PBEsol and LAK this cell or the clean one lacks the second, refined self-consistent run, so their difference is less sure."]}}, {"guests_per_nm2": 2.29, "guests'_spacing_along_their_rows_and_between_those_A": [6.7, 6.5], "doubts": ["Some of these results are doubtful; see the notes after them."], "results": {"r²SCAN": {"specific_resistance_fOhm_m2": 0.853, "conductance_per_fOhm_m2": 0.6311, "perfect_crystal's_ballistic_conductance_per_fOhm_m2": 1.37, "percent_of_channels_reflected": 53.8, "program's_estimate_of_the_k_sum's_error_in_the_conductance_percent": 0.7}, "PBEsol": {"specific_resistance_fOhm_m2": 0.832, "conductance_per_fOhm_m2": 0.6397, "perfect_crystal's_ballistic_conductance_per_fOhm_m2": 1.37, "percent_of_channels_reflected": 53.2, "program's_estimate_of_the_k_sum's_error_in_the_conductance_percent": 0.8}, "LAK": {"specific_resistance_fOhm_m2": 0.881, "conductance_per_fOhm_m2": 0.6199, "perfect_crystal's_ballistic_conductance_per_fOhm_m2": 1.37, "percent_of_channels_reflected": 54.6, "program's_estimate_of_the_k_sum's_error_in_the_conductance_percent": 0.7}}, "clean_boundary's_specific_resistance_fOhm_m2": {"r²SCAN": 0.655, "PBEsol": 0.622, "LAK": 0.697}, "added_resistance_fOhm_m2": {"r²SCAN": 0.198, "PBEsol": 0.21, "LAK": 0.184}, "added_as_percent_of_the_clean": {"r²SCAN": 30, "PBEsol": 34, "LAK": 26}, "agreement": "All 3 methods with a value have it raise the resistance, by 26% to 34%.", "in_r²SCAN": {"guest's_neighbours_within_1.25_times_its_shortest_bonds_A": {"Al": [2.54, 2.55, 2.57, 2.57, 2.6, 2.69, 2.69], "Ru": [2.58, 2.88, 2.88, 2.89, 2.94, 2.94]}, "widening_over_the_clean_boundary_A": -0.04, "grains'_slide_from_the_start_A": 0.15, "largest_change_in_a_distance_under_3.5_A_from_the_start_A": 0.12, "guest's_Bader_charge_e": -0.86}, "notes_on_the_results": {"doubts": ["In r²SCAN and PBEsol and LAK this cell or the clean one lacks the second, refined self-consistent run, so their difference is less sure."]}}, {"guests_per_nm2": 4.59, "guests'_spacing_along_their_rows_and_between_those_A": [4.2, 5.2], "doubts": ["Some of these results are doubtful; see the notes after them."], "results": {"r²SCAN": {"specific_resistance_fOhm_m2": 1.15, "conductance_per_fOhm_m2": 0.5317, "perfect_crystal's_ballistic_conductance_per_fOhm_m2": 1.37, "percent_of_channels_reflected": 61.1, "program's_estimate_of_the_k_sum's_error_in_the_conductance_percent": 0.8}, "PBEsol": {"specific_resistance_fOhm_m2": 1.15, "conductance_per_fOhm_m2": 0.5307, "perfect_crystal's_ballistic_conductance_per_fOhm_m2": 1.37, "percent_of_channels_reflected": 61.2, "program's_estimate_of_the_k_sum's_error_in_the_conductance_percent": 0.8}, "LAK": {"specific_resistance_fOhm_m2": 1.15, "conductance_per_fOhm_m2": 0.5325, "perfect_crystal's_ballistic_conductance_per_fOhm_m2": 1.37, "percent_of_channels_reflected": 61.0, "program's_estimate_of_the_k_sum's_error_in_the_conductance_percent": 0.7}}, "clean_boundary's_specific_resistance_fOhm_m2": {"r²SCAN": 0.655, "PBEsol": 0.622, "LAK": 0.697}, "added_resistance_fOhm_m2": {"r²SCAN": 0.494, "PBEsol": 0.531, "LAK": 0.449}, "added_as_percent_of_the_clean": {"r²SCAN": 75, "PBEsol": 85, "LAK": 64}, "agreement": "All 3 methods with a value have it raise the resistance, by 64% to 85%.", "in_r²SCAN": {"guest's_neighbours_within_1.25_times_its_shortest_bonds_A": {"Al": [2.54, 2.55, 2.59, 2.59, 2.62, 2.78, 2.78], "Ru": [2.57, 2.81, 2.81, 2.9, 2.91, 2.91]}, "widening_over_the_clean_boundary_A": -0.08, "grains'_slide_from_the_start_A": 0.36, "largest_change_in_a_distance_under_3.5_A_from_the_start_A": 0.26, "guest's_Bader_charge_e": -0.75}, "notes_on_the_results": {"doubts": ["From its start at the searched site the grains slid by 0.4 Å, and neighbours' distances changed by up to 0.3 Å. So the boundary has changed its form, and the added resistance includes that.", "In r²SCAN and PBEsol and LAK this cell or the clean one lacks the second, refined self-consistent run, so their difference is less sure."]}}], "the_boundary": {"about": "In r²SCAN, for the clean boundary in the periodic bicrystal. A bond joins unlike atoms within 3.23 Å. An atom is disturbed if its neighbours lie, as a root mean square, over a tenth of the shortest bond from their places in either grain.", "lattice_constants_A": [2.983, 2.983, 2.983], "energy_J_m2": 0.633, "excess_volume_A3_per_A2": 0.14, "repeat's_area_A2": 21.8, "the_boundary's_plane_is": "a mirror", "disturbed_atoms_per_nm2": 27.5, "net_bonds_missing_per_nm2": 9.2, "shortest_distances_A": {"bicrystal": {"Al–Al": 2.72, "Al–Ru": 2.53, "Ru–Ru": 2.51}, "bulk": {"Al–Al": 2.98, "Al–Ru": 2.58, "Ru–Ru": 2.98}}}, "structure_at_4.59_guests_per_nm2": {"guest's_place_among_the_atoms_between_counted_from_0": 12, "repeat_in_the_plane_A": [[4.2186, 0.0, 0.0], [0.0, 5.1668, 0.0]], "lower_crystal": {"fills_the_heights_below_A": 4.331, "vectors_A": [[4.2186, 0.0, 0.0], [0.0, 5.1668, 0.0], [-2.1093, 1.7223, 1.2178]], "atoms_A": [["Ru", 3.164, 1.718, 6.158], ["Al", 3.164, 2.579, 8.594]]}, "atoms_between_A": [["Al", 1.055, 2.574, 4.934], ["Ru", 1.055, -0.007, 4.942], ["Al", 3.164, 4.301, 6.161], ["Ru", 3.164, 1.717, 6.159], ["Ru", 1.055, 3.421, 7.363], ["Al", 1.055, 0.84, 7.384], ["Ru", 3.164, -0.014, 8.595], ["Al", 3.164, 2.584, 8.613], ["Al", 1.055, 4.298, 9.791], ["Ru", 1.055, 1.718, 9.816], ["Al", 3.164, 0.89, 10.945], ["Ru", 3.164, 3.492, 11.104], ["Ni", 1.055, 0.02, 12.171], ["Al", 1.055, 2.571, 12.183], ["Ru", 3.164, 1.403, 13.421], ["Al", 3.164, 4.01, 13.54], ["Ru", 1.054, 4.831, 14.713], ["Al", 1.055, 2.217, 14.833], ["Ru", 3.164, 3.108, 15.928], ["Al", 3.164, 0.522, 15.941], ["Al", 1.055, 3.925, 17.169], ["Ru", 1.054, 1.337, 17.192], ["Al", 3.164, 2.224, 18.373], ["Ru", 3.164, 4.802, 18.383], ["Ru", 1.055, 3.067, 19.605], ["Al", 1.055, 0.484, 19.614], ["Al", 3.164, 3.944, 20.818], ["Ru", 3.164, 1.359, 20.821], ["Al", 1.055, 2.213, 22.042], ["Ru", 1.055, 4.798, 22.041]], "upper_crystal": {"fills_the_heights_above_A": 22.649, "vectors_A": [[-4.2186, 0.0, 0.0], [0.0, -5.1668, 0.0], [2.1093, -1.7223, 1.2178]], "atoms_A": [["Ru", 3.164, 4.802, 18.387], ["Al", 3.164, 3.941, 20.822]]}}, "notes_on_the_results": {"doubts": ["In r²SCAN the guest hardly binds to this boundary, if at all, so it wouldn't gather there. Its site lies 1.3 Å from the plane."]}, "run_times": ["r²SCAN relaxation between two leads, in our DFT code (54 atoms): 11 s on one H200.", "r²SCAN relaxation of a bicrystal and its third vector, in our DFT code, 4 runs (88 to 176 atoms): 45 to 530 s each on 32 vCPUs (AMD EPYC, Intel Xeon).", "r²SCAN relaxation between two leads, in our DFT code, 3 runs (54 to 216 atoms): 83 to 252 s each on 32 vCPUs (AMD EPYC, Intel Xeon).", "r²SCAN transmission in our DFT code, 2 runs (78 to 312 atoms): 32 to 167 s each on one H100.", "PBEsol transmission in our DFT code (312 atoms): 171 s on one H100.", "LAK transmission in our DFT code (312 atoms): 190 s on one H100.", "PBEsol transmission in our DFT code, 3 runs (78 to 156 atoms): 388 to 1,196 s each on 32 vCPUs (AMD EPYC, AMD EPYC 9755, Intel Xeon).", "LAK transmission in our DFT code, 3 runs (78 to 156 atoms): 343 to 1,606 s each on 32 vCPUs (AMD EPYC, Intel Xeon).", "r²SCAN transmission in our DFT code, 2 runs (78 to 156 atoms): 489 to 1,129 s each on 32 vCPUs (AMD EPYC).", "r²SCAN relaxation of a bicrystal and its third vector, in our DFT code, 2 runs (44 atoms): 14 to 57 s each on 16 vCPUs (AMD EPYC)."]}